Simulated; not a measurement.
{"formula": "Zr3TiRh4", "space_group": "P4/mmm", "property": "optical response and colour of a metal", "method": {"name": "r²SCAN", "program": "dft", "known_error": "In our tests on 21 metals, its reflectance near 633 nm missed the measured one by 4 percentage points in the median, but by 19 to 28 in copper, TiN and AuAl₂, and in an earlier test by 38 in VN."}, "notes": ["The spectrum is that of independent particles, without local fields or spin–orbit coupling. The free electrons' damping isn't calculated, but taken as 0.1 eV. The transitions between bands are smeared by 0.1 eV, and their lifetimes, which would smooth peaks and dips, are left out.", "A reflectance is a flat surface's at normal incidence, and the colour is that of its mirror reflection in daylight. They and ε are means over polarisations. The film is free-standing and has that mean ε, and the sunlight is AM1.5G. The sphere is far smaller than the wavelength, and a value for a range is a mean over photon energy. The dip is the lowest clear local minimum from 390 to 750 nm, and its place is only rough.", "The lowest plasmon is taken as the first energy at which ε₁ rises through zero with an ε₂ under 2, or under 5 if that zero is sharp. The strongest peak of energy loss can lie far higher. Over 8 eV ε₁ often grazes zero, so the plasmon can be many eV wide, and another zero could have counted. Its energy hasn't been tested against measurement."], "values": {"unscreened_plasma_energy_of_free_electrons_eV": 4.55, "least_unscreened_plasma_energy_over_polarisations_eV": 4.15, "polarisation_of_plasmon_and_onset": "across c", "lowest_plasmon_eV": 11.86, "interband_onset_eV": null, "reflectance_percent": {"450 nm": 44, "550 nm": 47, "633 nm": 53, "650 nm": 54}, "permittivity_at_633_nm": {"ε1": -1.6, "ε2": 17}, "dip_in_reflectance": {"wavelength_nm": 450, "reflectance_percent": 44}, "interband_ε2": {"0.5 eV": 84, "0.75 eV": 50, "1 eV": 33, "1.25 eV": 30, "1.5 eV": 21, "2 eV": 17, "3 eV": 15, "5 eV": 12}, "plasmonic_quality_−ε1/ε2_at_633_nm": 0.09, "colour_CIELAB": {"L*": 75, "a*": 3, "b*": 4, "C*": 5}, "sunlight_absorbed_by_an_opaque_piece_percent": 40, "daylight_through_a_10_nm_film_percent": 29, "width_of_hyperbolic_range_eV": 0.0, "absorption_of_a_small_sphere_in_water_um2_per_um3": {"400 to 700 nm": 15, "700 to 1350 nm": 5.6}, "mean_interband_ε2_from_800_to_2500_nm": 40}, "structure": {"cell": {"a": 3.098, "c": 14.041}, "sites": [["Zr", "1a", 0, 0, 0], ["Zr", "2g", 0, 0, 0.2568], ["Ti", "1b", 0, 0, 0.5], ["Rh", "2h", 0.5, 0.5, 0.1239], ["Rh", "2h", 0.5, 0.5, 0.3938]], "relaxed_in": "r²SCAN", "starting_structure": "a calculated one from the Alexandria database"}, "ground_state": {"method": "r²SCAN", "program": "dft", "energy_above_hull_meV_per_atom": 96, "magnetic_order": "none"}, "notes_on_the_results": {"notes": ["The free electrons' plasma energy is 4.55 eV (4.7 across c and 4.2 along c). The plasmon is given for light polarised across c, where the crystal conducts best. That polarisation's ε₁ first rises through zero at 2.31 eV, but with an ε₂ of 15 that is too damped to count as a plasmon. The lowest zero that is sharp, or has little loss, is the plasmon at 11.86 eV.", "Up to 8 eV, the mean ε₂ of the transitions between bands has a local peak of 20 at 3.9 eV. For light polarised across c, the ε₂ of the transitions between bands is already over 1 at 0.3 eV, the lowest energy that is looked at, so no onset is given. A clear window, in which it stays under 1 just above the plasmon, is looked for only where the plasmon lies under 5 eV.", "At 633 nm, depending on the polarisation, it reflects 54% across c and 50% along c, a contrast of 4 points.", "The absorption of a small sphere of it in water has no strong, clear peak between 0.5 and 5 eV, but rises to 43 μm² per μm³ by 5 eV. The sphere's plasmon needs ε₁ near −3.5 and a small ε₂.", "From 2.10 eV to 2.30 eV, ε₁ is negative for one polarisation and positive for another. But to count as hyperbolic it has to be larger in size than ε₂ in both, and no such range is 0.05 eV wide. Within that stretch it comes nearest at 2.15 eV, where ε is −1.3 + 17i across c and 1.1 + 12i along c."]}, "run_times": {"this_property": ["r²SCAN single point with independent-particle optics (8 atoms, 484 k-points, 242-point k-mesh for the optics, 141 bands, k·p interpolation between the k-points): 69 s on 4 vCPUs (AMD EPYC)."]}}